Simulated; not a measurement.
{"step": "SiH3N(CH3)2* → SiH2N(CH3)2* + H*", "covered_by": "F*, 18 in the cell, or 14.5 a nm²", "face": "tetragonal WSi₂(112)", "about": "Part of a network of reactions for the thermal atomic layer deposition of WSi2 on itself. The slab was cut from the crystal at rev-vdW-DF2's lattice (a = 3.226, c = 7.858 Å), and is 8.4 Å thick, with its lowest 57% of atoms held and Si outermost. In rev-vdW-DF2 it had the lowest surface energy of 19 endings of 9 low-index faces that aren't polar, each in its smallest cell, at chemical potentials midway between those of the film's equilibria with its two neighbouring solids. In rev-vdW-DF2's tests of this slab with Cl, CO and an adatom, a finer k-mesh than the energies' moved an energy of adsorption by up to 0.005 eV (0.3%), a wider cell (where the site was the same) by 0.04 eV (2.4%), and more held layers by 0.09 eV (5.5%), where the percentages are of those energies' mean size. Its outer atoms shift off their symmetric places, in patterns that lie within 0.02 eV a cell of one another. The film is taken to be this form of the crystal, though it may grow in another, or be amorphous.", "method": "Plane-wave PAW DFT in our DFT code. rev-vdW-DF2 made the structures and vibrations, from starts that learned potentials proposed, and r²SCAN+rVV10, optB88-vdW and RPBE are single points on those structures. optB88-vdW is close kin to rev-vdW-DF2, so their agreement shows little. RPBE has no dispersion, so it binds large fragments too weakly, to the slab and to each other. A star marks what is adsorbed. Energies are electronic, with no zero-point energy unless they say so. PET-MAD ran with D3 dispersion. The slab is W24Si60, with its lowest 48 atoms held, in a cell of 1.24 nm² by 27.5 Å, with a dipole correction. Its k-mesh is 2×2 shifted for structures and 3×3 for energies, which are extrapolated from a Gaussian smearing of 0.2 eV. Each energy had a search for lower electronic states. rev-vdW-DF2's also tested for a magnet, and the other methods have spin only where it found one. In a bond or a structure the slab's atoms are marked (s) and the layer's (l), and z is from the slab's highest atom under the layer alone. Atoms count as bonded within 1.22 times the sum of their covalent radii plus 0.1 Å, and hollows of different stacking aren't told apart. Wavenumbers are with the slab held still, so by the reduced mass the stretch of a bond to one of its atoms is too low, by up to about half where that atom is much the lighter. The layer is held still too, so the stretch of a heavy atom's bond to one of its light atoms can be several times too low. The layer's copies are spectators, and whatever the equation names is added to them. Every structure has that same count, which stay whole on the slab but are arranged anew, and its energy is taken against the layer alone, as its own search arranged it, which needn't be the lowest way. What is added can squeeze the spectators into the rest of a small cell, which can cost more than on a wide face at this coverage. Only a metal atom that is added, bare or in a complex, may bond to spectators, and not if one of its ligands is their like. Any other bond to one counts as another species, and so as another step. Whether such a layer would form, or last at a process's temperature, isn't tested here. Each reactant and product is at its lowest found, in a cell of its own with the whole layer. But SiH3N(CH3)2* was sought by landing the free molecule, so a lower form may lie behind a barrier. A path may pass through such a form, and the values still count from the given one.", "the_layer_alone_in_rev-vdW-DF2": {"copies_by_their_bonds": {"F to 1 Si": 12, "F to 1 Si and 1 W": 4, "F to 2 Si": 2}, "it_rebuilds_the_face": "It moves atoms of the slab by up to about 1.5 Å."}, "search": "The learned potential PET-MAD began 18 scans and 40 guesses with the bonds half made, tried tops in 64 further arrangements of the spectators, and refined the lowest. DFT tried 3 of its lowest paths, and a lower one may exist. Moves between sites, of the spectators too, are taken to be faster than the step.", "known_errors": ["Against 15 barriers of small molecules on Ru, Rh, Ir and NiAl, derived from measurements (three are those of functionals that match molecular beams, one of them RPBE), the mean absolute error was 0.41 eV (46% of the mean size) in rev-vdW-DF2, 0.50 (55%) in r²SCAN+rVV10, 0.35 (39%) in optB88-vdW and 0.16 (18%) in RPBE. On average rev-vdW-DF2 put the 7 from the gas 0.56 eV (77%) too low, the 5 splittings on the surface 0.29 eV (31%) too low and the 3 recombinations 0.28 eV (22%) too high. In rev-vdW-DF2, 29 differences between them of over 0.2 eV (0.87 on average) were 58% off, and 86% had the right sign. So rev-vdW-DF2 missed our pass mark (0.2 eV and 25%, with differences under 50% off and 85% right in sign). RPBE met it. Trends between faces are barely tested. No measured case had a halogen, a precursor or a large ligand, or was on Mo or a silicide.", "That check is of clean faces. Among spectators only two values were checked, water's binding among O on Ru and CO's barrier to burning among O on Rh (with 0.44 of a layer, against the measured 0.5), and the mean absolute error was 0.18 eV (20% of the mean size) in rev-vdW-DF2, 0.33 (37%) in r²SCAN+rVV10, 0.18 (21%) in optB88-vdW and 0.27 (30%) in RPBE. These are too few for a pass.", "A lower arrangement may exist. A fragment that is no step's reactant has seldom had such a start.", "Of 161 random states and tops on covered faces, a search twice as long from another seed found one lower by over 0.1 eV for 29 (18%), by 1.12 eV at most, and only a higher one for 25. It found one for 1 of the 2 that had none.", "In 14 random cases with no spin in the narrower cells, VASP's r²SCAN+rVV10 gave the saddles' heights over their two ends within 0.008 eV of this program's on average (1.0% of their mean size), and 0.04 eV at worst."], "outcome": "The top is a saddle that was converged on DFT's forces, with a negative curvature along its mode. DFT relaxations from its two sides gave the structures before and after it. Those could stop at 0.05 eV/Å, so either may be a shelf and no true minimum.", "top_above_the_reactants_eV": {"covered": {"rev-vdW-DF2": 1.0, "r²SCAN+rVV10": 0.94, "optB88-vdW": 1.14, "RPBE": 1.22, "range": "0.28 eV, 26% of their mean size (0.20 eV without RPBE)"}, "clean": {"rev-vdW-DF2": 0.35, "r²SCAN+rVV10": 0.39, "optB88-vdW": 0.41, "RPBE": 0.39}}, "top_above_the_free_molecule_eV": {"covered": {"r²SCAN+rVV10": -0.09, "optB88-vdW": 0.17, "RPBE": 2.16, "signs": "differ"}, "clean": {"rev-vdW-DF2": -0.96, "r²SCAN+rVV10": -1.04, "optB88-vdW": -0.92, "RPBE": 0.15}}, "rise_of_the_top_from_the_clean_face_eV": {"r²SCAN+rVV10": 0.95, "optB88-vdW": 1.09, "RPBE": 2.01, "signs": "agree"}, "rates": {"about": "By transition-state theory, at kT/h over the highest in free energy of the top and the two sides, with no tunnelling, diffusion or count of equivalent paths. Where two fragments meet, a constant is per site, and is to be multiplied by both coverages. The adsorbate's atoms vibrate harmonically on a rigid slab, with imaginary modes and those under 50 cm⁻¹ raised to that, which understates the entropy of what is loosely bound. They leave out the layer's own vibrations and the entropy of its arrangements. The products apart have no energy here, so no rise to them is counted.", "°C": [200, 300, 400], "forward": {"rev-vdW-DF2_zero_point_change_to_the_top_eV": -0.11, "rev-vdW-DF2_prefactor_over_the_top_at_300_°C_per_s": "4.4e+12", "log10_rate_constant_per_s": {"rev-vdW-DF2": [3.1, 4.8, 6.0], "r²SCAN+rVV10": [3.7, 5.3, 6.4], "optB88-vdW": [1.6, 3.6, 5.0], "RPBE": [0.8, 2.9, 4.4], "range": [2.9, 2.4, 2.0], "range_without_RPBE": [2.1, 1.7, 1.4]}}, "from_the_gas": {"about": "Of an ideal gas that is trapped at every collision, and then either leaves or takes this step, on 15 sites a nm². It assumes a free way to where the path begins, which may be a ready hole in the layer, so the real chance may be orders of magnitude lower.", "collisions_per_site_and_s_at_10_Pa": [9300.0, 8500.0, 7800.0], "log10_chance_per_collision_if_the_way_in_is_free": {"rev-vdW-DF2": [-8.2, -7.9, -7.6], "r²SCAN+rVV10": [-6.3, -6.2, -6.2], "optB88-vdW": [-9.0, -8.5, -8.1], "RPBE": [-30.2, -26.0, -23.0], "range": [23.9, 19.8, 16.8], "range_without_RPBE": [2.7, 2.3, 1.9]}}}, "in_rev-vdW-DF2": {"apart": {"SiH3N(CH3)2*": "N to 1 Si", "H*": "H to 1 Si and 1 W"}, "along_the_path": {"before": {"eV_against_the_top_on_the_structures_mesh": -1.0, "parting_Si10–H12_Å": 1.48, "bonded": "N to 1 Si"}, "top": {"eV_against_the_top_on_the_structures_mesh": 0.0, "parting_Si10–H12_Å": 1.81, "bonded": "N to 1 Si; Si to 2 Si; H to 1 Si"}, "after": {"eV_against_the_top_on_the_structures_mesh": -0.9, "parting_Si10–H12_Å": 2.88, "bonded": "N to 1 Si; Si to 3 Si; H to 1 W"}}, "at_the_top": {"bonds_to_the_slab_Å": {"N5–Si(s)": [1.93], "Si10–Si(s)": [2.83, 2.88], "H12–Si(s)": [1.71]}, "own_bonds_Å": {"C1–N5": 1.51, "N5–C6": 1.5, "N5–Si10": 1.88, "Si10–H11": 1.48, "Si10–H12": 1.81, "Si10–H13": 1.48}, "bader_charge_e": -0.24, "bader_charges_e": {"C1": 0.26, "N5": -1.55, "C6": 0.27, "Si10": 2.11}, "work_function_eV": {"the_layer_alone": 6.47, "with_it": 5.5}, "wavenumbers_cm-1": "765i 108 133 175 198 229 239 297 327 352 412 430 489 588 706 763 846 875 894 965 1083 1087 1153 1192 1310 1395 1424 1430 1436 1456 1457 2204 2259 2953 2969 3044 3056 3097 3141", "to_the_nearest_spectators_Å": ["H11–F(l) 2.11", "H9–F(l) 2.27", "H7–F(l) 2.31"], "structure_Å": "C1 0.00 0.00 1.85; H2 0.61 0.74 1.33; H3 -0.39 0.43 2.79; H4 0.61 -0.88 2.08; N5 -1.18 -0.42 1.01; C6 -1.89 -1.49 1.80; H7 -1.17 -2.28 2.03; H8 -2.26 -1.04 2.73; H9 -2.73 -1.90 1.24; Si10 -2.18 1.14 0.76; H11 -1.12 2.16 0.92; H12 -2.64 2.18 -0.65; H13 -3.12 1.13 1.90; Si(s) -0.85 -0.75 -0.87; Si(s) -3.72 -0.19 -1.28; Si(s) -4.29 2.58 -0.89; F(l) -0.38 4.13 0.85; F(l) -3.69 -3.06 -0.45; F(l) -1.29 -3.94 0.43"}}, "notes": ["The two faces' tops are bound in unlike ways, so their difference includes a change of path.", "In RPBE the reactant lies above the free molecule at this structure, so barriers and rates from that state mean little there."], "doubts": ["The barrier to getting through the layer from the gas has no estimate here, and may be what limits this step."], "notes_on_the_results": {"doubts": ["SiH3N(CH3)2*, with the layer, moves an atom of the slab by about 1.48 Å, so it doesn't simply lie on the face as that was cut.", "H*, with the layer, moves an atom of the slab by about 1.73 Å, so it doesn't simply lie on the face as that was cut.", "The top, with the layer, moves an atom of the slab by about 1.46 Å, so it doesn't simply lie on the face as that was cut."]}, "run_times": ["a search for a fragment's layers with the learned potential PET-MAD (113 atoms): 4,293 s on 16 vCPUs (AMD EPYC).", "anneals by molecular dynamics, and relaxations with a learned potential, and not DFT (102 atoms): 101 s on one shared H100.", "relaxations with a learned potential, and not DFT (102 atoms): 2 s on one shared H100.", "rev-vdW-DF2 relaxation of a slab in our DFT code, 5 runs (102 atoms): 96 to 160 s each on 16 vCPUs (AMD EPYC, Intel Xeon).", "rev-vdW-DF2 single point on a slab in our DFT code, with a search for lower electronic states, 4 runs (102 to 115 atoms): 28 to 283 s each on 16 vCPUs (AMD EPYC).", "a search for a fragment's poses with the learned potential PET-MAD (97 atoms): 691 s on 16 vCPUs (Intel Xeon).", "a search for a step's saddles with the learned potential PET-MAD, 2 runs (97 to 115 atoms): 1,569 to 1,958 s each on 16 vCPUs (AMD EPYC, Intel Xeon).", "a search for a fragment's poses among spectators with the learned potential PET-MAD (115 atoms): 913 s on 16 vCPUs (AMD EPYC).", "rev-vdW-DF2 search for a saddle and its ends in our DFT code, with the learned potential PET-MAD choosing the steps (115 atoms): 1,282 s on 16 vCPUs (Intel Xeon).", "r²SCAN+rVV10 single point on a slab in our DFT code, with a search for lower electronic states, 2 runs (102 to 115 atoms): 134 to 268 s each on 16 vCPUs (AMD EPYC).", "optB88-vdW single point on a slab in our DFT code, with a search for lower electronic states, 2 runs (102 to 115 atoms): 49 to 84 s each on 16 vCPUs (Intel Xeon).", "RPBE single point on a slab in our DFT code, with a search for lower electronic states, 2 runs (102 to 115 atoms): 36 to 51 s each on 16 vCPUs (AMD EPYC, Intel Xeon).", "rev-vdW-DF2 force constants of an adsorbate by finite differences in our DFT code, 3 runs (115 atoms): 425 to 810 s each on 16 vCPUs (AMD EPYC, Intel Xeon)."]}